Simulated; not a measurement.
{"formula": "SrPdIn", "space_group": "Pnma", "property": "vacancy", "of": {"defect": "Sr vacancy", "charge": 0}, "method": {"name": "r²SCAN supercell, relaxed in a fixed cell", "program": "dft", "known_error": "In 25 pure metals the vacancy's energy was 0.3 eV from the measured one on average and up to 1.1 eV off; no alloy or metallic compound was checked, and of magnetic compounds only two oxides, whose O vacancies were 0.3 and 0.9 eV too high."}, "notes": ["It is in a supercell of 48 atoms that repeats every 11.5 Å.", "In the compound the chemical potential of Sr is at most its element's, and wherever it is lower, the vacancy costs less by as much."], "structure": {"cell": {"a": 7.65, "b": 4.538, "c": 8.61}, "sites": [["Sr", "4c", 0.0334, 0.25, 0.179], ["Pd", "4c", 0.2782, 0.25, 0.877], ["In", "4c", 0.144, 0.25, 0.5626]], "relaxed_in": "r²SCAN", "starting_structure": "a calculated one from the Materials Project"}, "values": {"formation_energy_with_its_atom_put_in_its_element_eV": 2.56, "the_same_with_no_atom_moved_eV": 2.79, "element_as": "fcc Sr (space group Fm-3m, ferromagnetic in r²SCAN, unlike the real metal; the moments lower that metal by about 8 meV per Sr atom)", "change_of_net_moment_muB": 0.0}, "ground_state": {"method": "r²SCAN", "program": "dft", "energy_above_hull_meV_per_atom": 0, "magnetic_order": "none"}, "notes_on_the_results": {"notes": ["Relaxing moves the nearest atoms: 5 Pd by 0.06 Å outwards on average; 6 In by between 0.17 Å inwards and 0.06 Å outwards.", "A learned potential (PET-OMat) gave DFT its first guess, and found no other low minimum by pushing the atoms around this vacancy."]}, "run_times": {"this_property": ["The learned potential PET-OMat, relaxations of a supercell with a vacancy (47 atoms, 1 defect position): 27 s on 16 vCPUs (Intel Xeon).", "r²SCAN relaxation in a fixed cell, 2 runs (16 k-points, 4 steps): 39 s (47 atoms) and 41 s (48 atoms) on 16 vCPUs (AMD EPYC).", "r²SCAN single point, 5 runs: from 15 s (12 atoms, 500 k-points) to 2.4 min (47 atoms, 5×5×5 k-mesh) on 16 vCPUs (AMD EPYC), summing to 5.3 min.", "r²SCAN single point (12 atoms, 64 k-points): 14 s on 4 vCPUs (AMD EPYC).", "Together these used 1.9 vCPU-hours.", "Its runs, timed or not, include those on the perfect crystal, but not any shared ones behind its element's energy."]}}